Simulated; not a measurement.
{"title": "A matched pair for the selective deposition of Co: Co(CO)₃(NO), with aniline as the inhibitor, on TiN(100) and on SiO₂", "precursor": "Co(CO)₃(NO) [tricarbonyl(nitrosyl)cobalt]", "inhibitor": "aniline", "co-reactant": "H₂ [hydrogen]", "series": ["Selective deposition: Co(CO)₃(NO) [tricarbonyl(nitrosyl)cobalt], after aniline, on two surfaces. The first is each member in turn, and the second is amorphous SiO₂ with 4.1 OH per nm²", "Selective deposition: each precursor, after aniline, on two surfaces. The first is bare TiN(100), and the second is amorphous SiO₂ with 4.1 OH per nm²"], "method": "Plane-wave PAW DFT, on periodic slabs. Learned potentials quenched any glass and proposed the poses and paths, and r²SCAN+rVV10 refined the lowest, so it gives the structures, bond lengths and charges. The other functionals' energies are single points on those structures, with hybrids only where the slab has a gap. A lower pose or path may exist, and only a few sorts of first reaction were searched. On a layer those were up to three sorts at what is left of the surface, and one attack on the inhibitor.", "known_errors": "Such calculations failed our test of whether they predict a measured selectivity. A kinetic rule, which we fixed beforehand, turned their energies into a call of growth on one surface, on the other, or with no selectivity. It was right for 22 of 50 published cases (44%), where always saying “no selectivity” is right for 25. Of the 25 selective cases it got 6 and had 3 backwards, and it called 9 of the other 25 selective. Where all the functionals agreed it was right for 19 of 38. On 24 further cases it got 11, as does that same guess. This tests the slabs, the energies and that rule together, and says nothing of any one energy's accuracy. The simpler comparisons of rates that are given here weren't tested themselves, and neither they nor the methods' agreement should be read as a forecast of whether or where a film grows. Each surface is one small, ideal patch, which is taken to stay as it is. A rate is that of the most reactive site that was found, however scarce, so a face with few such sites can seem as reactive as one with many. Steps, grain boundaries, dirt, later reactions, the precursor's decomposition in the gas and the growth of nuclei are left out, so a ratio of first steps' rates isn't a film's selectivity. This method's transition states missed our check against measurements: r²SCAN+rVV10 put 18 of 19, mostly of small molecules on silicon and metals, lower against the gas than experiments do, and was off by 0.38 eV on average (76% of their mean size, or 3.7 decades in a rate at 250 °C), and rev-vdW-DF2 by 0.30 eV (59%). A second check judged r²SCAN+rVV10's mean errors by pass marks that we fixed beforehand. Its measurements are mostly of small molecules, and its desorptions mostly of weakly bound ones, near 200 K. The 55 free-energy barriers to desorption from metals were 22% off, mostly too high, which passes, but is no better than guessing one value for all (rev-vdW-DF2 was 30% off, mostly too low, and misses). Without Au and Ag r²SCAN+rVV10's error is 32%, which would miss. The 31 on bare oxides and graphite were 18% off, which passes (rev-vdW-DF2 was 29% off, and misses). The 20 prefactors of desorption were 1.5 decades off, mostly too high, which only just passes, but is no better than guessing one value for all. The 16 free-energy barriers to a first reaction on metals were 26% off, mostly too low, which misses (rev-vdW-DF2 was 26% off, mostly too low, and misses). The 14 free-energy barriers to a layer's decomposition on metals were 51% off, mostly too high, which misses, and is no better than guessing one value for all (rev-vdW-DF2 was 50% off, and misses). The worst was four times too high, in a perfect layer that left its fragments no free site, and 3 more layers gave no value. The 10 chances that a precursor reacts at a collision were 4.2 decades off, too high in 8, which misses, and is no better than guessing one value for all (rev-vdW-DF2 was 4.0 decades off, too high in 8, and misses). About half of those references are our estimates from the dose that saturates a face, whereas the calculation is for its best site. The 12 chances that H₂ or CH₄ reacts at a collision with a metal were 1.6 decades off, too high in 12, which passes (rev-vdW-DF2 was 1.0 decades off, too high in 10, and passes). The 43 full layers' densities were 27% off, which misses. On metals the outcome was right for 42 of 43 molecules that react on heating, and 18 of 27 that leave whole, which misses. Another 5 of its slowest cases hadn't ended. No rate was checked for a precursor of Mo, Ru or Hf, on a native oxide, or for any precursor on a layer. The SiO₂ slab isn't in its lowest form. The values here count from the slab as it was prepared, unless they say otherwise.", "definitions": "Energies are electronic ones, in eV, with no zero-point term. A binding energy, a top and a reaction energy count from the surface and the molecule apart, and are negative where they lie lower. A reaction's top is its highest saddle, or what stands in for one, and its products may lie higher still. Its barrier is that top above the whole molecule's bound state, as it's given. No barrier was searched between that state and the gas or a path's start, so the desorption barrier is taken as the binding's size. A reaction's values are those of the site where its path was followed, and its product may lie lower at another. A table of the fastest reaction's rates takes each method's own fastest at each temperature. But on a layer each reaction's way in from the gas was followed too, and gives the top where it's the harder step. A layer's loss counts from the intact layer, with any co-reactant apart. It's that of one of the better-held molecules, so a weaker one may go sooner, and the last ones later. A method that has no value for it is given r²SCAN+rVV10's in the fates. Those and the uptakes are a freshly dosed layer's, before any co-reactant. A star marks what is bound to the surface, and ·H a molecule or ligand that has taken up a hydrogen.", "rates": {"about": "Rates are by transition-state theory, from each named method's energies on r²SCAN+rVV10's structures, with a value for each temperature. The spread is the range of the methods' logarithms. rev-vdW-DF2 and optB88-vdW are close kin, so their agreement shows little. Gases are ideal, with their translation, rigid rotation, symmetry number and spin. Calculated vibrations are r²SCAN+rVV10's harmonic ones, of the whole molecule and of the surface's light atoms that it engages. A small imaginary one counts as real, and any under 50 cm⁻¹ is raised to that. Vibrations from the clean face are r²SCAN+rVV10's harmonic ones for the same sort of state without the inhibitor, so they leave out any entropy that crowding takes. Estimated vibrations come from a rule of ours, which turns a gas's rigid motions into soft vibrations and is fitted to calculated ones, so their prefactors are only typical ones. On 919 calculated states, most of them outside that fit, it misses the free energy's thermal part by 12% on average (about 13-fold in a rate at 280 °C), and by far more with bulky ligands, so it's shifted to match a like calculated state where there is one. Every site is taken to cover 0.2 nm², to match the calculated one, to ignore its neighbours and to trap each molecule that strikes it while it's empty. Desorption follows from that by detailed balance. “At once” marks a constant over kT/h, about 10¹³ s⁻¹, where this theory fails and no spread is given. A reaction's rate is how fast an unreacted site is converted for good, if that were its only reaction. A product can fall back until its by-product leaves, or until a further step uses it up, which is assumed to take a second. Only the time that a site spends unreacted is counted, so a rate can exceed that step's. A layer's group that leaves as a molecule counts as lost only once it's in the gas. An H atom that splits off an arriving molecule on a metal is assumed not to return. The rate includes the wait for a molecule, so it can't exceed the collisions, and methods that all reach that limit may still differ on the barrier. Tunnelling, other conformers and a weakly bound molecule's free gliding are left out, so the spread isn't the whole error. These are single steps on an ideal face, and not rates of growth.", "celsius": [150, 250, 350], "pressures_Pa": {"precursor": 10, "inhibitor": 100, "co-reactant": 100}}, "surfaces": {"TiN(100)": {"is": "bare TiN(100)", "work_function_eV": {"r²SCAN+rVV10": 2.79}}, "SiO₂": {"is": "amorphous SiO₂ with 4.1 OH per nm²", "note": "This is one patch of 1.5 nm² of one glass, whose sites differ from each other and from other patches'. It has strained small rings, and hollows about 5 Å deep.", "slab's_band_edges_from_the_vacuum_eV": {"r²SCAN+rVV10": {"highest_filled": -8.15, "lowest_empty": -1.93}, "HSE06-D3(BJ)": {"highest_filled": -9.09, "lowest_empty": -1.75}}}}, "precursor_on_the_clean_surfaces": {"TiN(100)": {"cell": "1.16 nm², 104 atoms before the gas, 3×3 k-points and 540 eV", "doubts": ["Some of these results are doubtful; see the notes after them."], "whole_molecule": {"held_by": "1 bond between its N and the face's Ti, 3 bonds between its O and the face's Ti and 1 bond between its Co and the face's Ti", "shortest_distances_Å": {"its N to the face's Ti": 1.87, "its O to the face's Ti": 1.91, "its Co to the face's Ti": 2.92}, "its_most_stretched_bond": "Co–N, by 23%", "bader_charge_of_the_bound_molecule_e": -1.91, "binding_energy_eV": {"r²SCAN+rVV10": -2.66, "rev-vdW-DF2": -1.92, "optB88-vdW": -2.23, "spread": "0.74 eV (28%)"}, "vibrations": "calculated", "desorption": {"log10_prefactor_per_second_at_250_C": 20.1, "log10_rate_constant_per_second": {"r²SCAN+rVV10": [-11.2, -5.2, -1.1], "rev-vdW-DF2": [-2.4, 1.9, 4.8], "optB88-vdW": [-6.1, -1.0, 2.3], "spread": [8.8, 7.1, 5.9]}}}, "fastest_reaction_by_r²SCAN+rVV10_at_250_C": {"equation": "Co(CO)₃(NO) → O* + C₃CoNO₃*", "doubts": ["Some of these results are doubtful; see the notes after them."], "sort": "scission of its N–O bond", "lengths_at_its_top_Å": {"N–O, parting": 1.9}, "bader_charge_of_the_gas's_atoms_at_its_end_e": -2.54, "reaction_energy_eV": {"rev-vdW-DF2": -2.59, "optB88-vdW": -3.04}, "vibrations": "calculated", "log10_prefactor_per_second_at_250_C": 14.0, "notes_on_the_results": {"doubts": ["Its reaction energy is that of a lower form of the product, to which no way was calculated."]}}, "other_reactions": [{"equation": "Co(CO)₃(NO) → Co(CO)₂(NO)* + CO*", "doubts": ["Some of these results are doubtful; see the notes after them."], "r²SCAN+rVV10": {"reaction_energy_eV": -2.22}, "notes_on_the_results": {"doubts": ["Its top is a constrained structure, and no saddle.", "At 250 °C its product mostly falls back.", "Its reaction energy is that of a lower form of the product, to which no way was calculated."]}}, {"equation": "Co(CO)₃(NO) → Co(CO)₃* + NO*", "doubts": ["Some of these results are doubtful; see the notes after them."], "r²SCAN+rVV10": {"reaction_energy_eV": -2.93}, "notes_on_the_results": {"doubts": ["Its saddle is very loose, or another motion's.", "Its reaction energy is that of a lower form of the product, to which no way was calculated."]}}], "notes_on_the_results": {"doubts": ["The bound molecule has a bond far longer than in the gas (Co–N, by 23%), so it's only loosely called whole.", "The program warned of the electronic state or energy of the bound molecule (density in vacuum)."]}}, "SiO₂": {"cell": "1.45 nm², 101 atoms before the gas, 1×1 k-points and 540 eV", "whole_molecule": {"held_by": "1 hydrogen bond between its O and the face's H", "shortest_distances_Å": {"its O to the face's H": 1.9}, "bader_charge_of_the_bound_molecule_e": 0.01, "binding_energy_eV": {"r²SCAN+rVV10": -0.7, "rev-vdW-DF2": -0.58, "optB88-vdW": -0.87, "HSE06-D3(BJ)": -0.76, "ωB97M-V": -0.69, "spread": "0.29 eV (41%)"}, "vibrations": "calculated", "desorption": {"log10_prefactor_per_second_at_250_C": 17.6, "log10_rate_constant_per_second": {"r²SCAN+rVV10": [10.5, 11.9, 12.8], "rev-vdW-DF2": [12.0, "at once", "at once"], "optB88-vdW": [8.6, 10.3, 11.5], "HSE06-D3(BJ)": [9.9, 11.4, 12.4], "ωB97M-V": [10.6, 12.0, 12.9], "spread": [3.4, null, null]}}}, "fastest_reaction_by_r²SCAN+rVV10_at_250_C": {"equation": "Co(CO)₃(NO) → Co(CO)₂(NO)* + CO", "sort": "loss of its CO to the gas", "lengths_at_its_top_Å": {"Co–C, parting": 2.87, "Co–O, forming": 2.42}, "reaction_energy_with_the_by_product_in_the_gas_eV": {"r²SCAN+rVV10": 0.9, "rev-vdW-DF2": 0.9, "optB88-vdW": 0.66, "HSE06-D3(BJ)": 0.65, "ωB97M-V": 0.47, "spread": "0.43 eV (48%)"}, "desorption_barrier_of_the_by_product_eV": {"r²SCAN+rVV10": 0.12, "rev-vdW-DF2": 0.09, "optB88-vdW": 0.14, "HSE06-D3(BJ)": 0.12, "ωB97M-V": 0.12, "spread": "0.05 eV (42%)"}, "vibrations": "calculated", "log10_prefactor_per_second_at_250_C": 14.4}}}, "inhibitor_on_the_clean_surfaces": {"TiN(100)": {"cell": "1.16 nm², 104 atoms before the gas, 3×3 k-points and 510 eV", "whole_molecule": {"held_by": "1 bond between its N and the face's Ti", "shortest_distances_Å": {"its N to the face's Ti": 2.37}, "bader_charge_of_the_bound_molecule_e": -0.05, "binding_energy_eV": {"r²SCAN+rVV10": -1.35, "rev-vdW-DF2": -1.16, "optB88-vdW": -1.31, "spread": "0.19 eV (14%)"}, "vibrations": "calculated", "desorption": {"log10_prefactor_per_second_at_250_C": 17.6, "log10_rate_constant_per_second": {"r²SCAN+rVV10": [2.8, 5.7, 7.6], "rev-vdW-DF2": [5.0, 7.5, 9.1], "optB88-vdW": [3.2, 6.0, 7.9], "spread": [2.2, 1.8, 1.5]}}}, "fastest_reaction_by_r²SCAN+rVV10_at_250_C": {"equation": "aniline → NHPh* + H*, by N–H scission, with the H going to the face's N", "doubts": ["Some of these results are doubtful; see the notes after them."], "sort": "scission of its N–H bond at the face's N", "lengths_at_its_top_Å": {"N–H, parting": 1.37, "H–N, forming": 1.25}, "bader_charge_of_the_gas's_atoms_at_its_end_e": -0.31, "reaction_energy_eV": {"r²SCAN+rVV10": -0.71, "rev-vdW-DF2": -0.42, "optB88-vdW": -0.57, "spread": "0.29 eV (41%)"}, "vibrations": "calculated and estimated", "log10_prefactor_per_second_at_250_C": 12.7, "notes_on_the_results": {"doubts": ["By r²SCAN+rVV10 at 250 °C its H could return within a second, so its rate holds only if that H is carried off."]}}, "other_reactions": [{"equation": "aniline → C₆H₆N* + H*, by C–H scission, on the face's metal atoms", "doubts": ["Some of these results are doubtful; see the notes after them."], "r²SCAN+rVV10": {"reaction_energy_eV": -0.55}, "notes_on_the_results": {"doubts": ["Its reaction energy is that of a lower form of the product, to which no way was calculated."]}}, {"equation": "aniline → C₆H₆N* + H*, by C–H scission, with the H going to the face's N", "r²SCAN+rVV10": {"reaction_energy_eV": -0.03}, "notes_on_the_results": {"doubts": ["At 250 °C its product mostly falls back."]}}]}, "SiO₂": {"cell": "1.45 nm², 101 atoms before the gas, 1×1 k-points and 540 eV", "whole_molecule": {"held_by": "1 hydrogen bond between its N and the face's H", "shortest_distances_Å": {"its N to the face's H": 1.73}, "bader_charge_of_the_bound_molecule_e": 0.11, "binding_energy_eV": {"r²SCAN+rVV10": -1.13, "rev-vdW-DF2": -1.03, "optB88-vdW": -1.3, "HSE06-D3(BJ)": -1.16, "ωB97M-V": -1.17, "spread": "0.27 eV (24%)"}, "vibrations": "calculated", "desorption": {"log10_prefactor_per_second_at_250_C": 17.4, "log10_rate_constant_per_second": {"r²SCAN+rVV10": [7.5, 9.0], "rev-vdW-DF2": [6.3, 8.5, 9.9], "optB88-vdW": [5.8, 7.7], "HSE06-D3(BJ)": [7.2, 8.8], "ωB97M-V": [7.1, 8.7]}}}, "fastest_reaction_by_r²SCAN+rVV10_at_250_C": {"equation": "OH* + aniline → NHPh* + H₂O", "doubts": ["Some of these results are doubtful; see the notes after them."], "sort": "condensation of its N–H with the face's O–H group", "lengths_at_its_top_Å": {"N–H, parting": 1.34, "O–H, parting": 1.34, "Si–N, forming": 1.85, "H–O, forming": 1.18}, "desorption_barrier_of_the_by_product_eV": {"r²SCAN+rVV10": 0.5, "rev-vdW-DF2": 0.38, "optB88-vdW": 0.46, "HSE06-D3(BJ)": 0.39, "ωB97M-V": 0.47, "spread": "0.12 eV (24%)"}, "vibrations": "calculated", "log10_prefactor_per_second_at_250_C": 11.8, "notes_on_the_results": {"doubts": ["An approximate top stands in for its transition state, so its rate is rough.", "Its top is a saddle that a separate search of ours found, and wasn't converged again here."]}}, "other_reactions": [{"equation": "aniline → NHPh* + H*, by N–H scission, opening one of the face's Si–O bonds", "r²SCAN+rVV10": {"reaction_energy_eV": -0.46}, "notes_on_the_results": {"doubts": ["At 250 °C its product mostly falls back."]}}]}}, "inhibitor_layers": {"TiN(100)": {"form": "a layer of C₆H₆N from aniline, held by N–Ti bonds (aniline → C₆H₆N* + ½ H₂)", "doubts": ["Some of these results are doubtful; see the notes after them."], "molecules_in_the_cell": 8, "height_Å": 6.5, "bonds_to_the_face": {"N–Ti": {"for_each_molecule": 1.0, "mean_Å": 1.97}}, "share_of_the_face_hidden_from_above": 0.92, "widest_opening_from_above_Å": 0.9, "widest_opening_with_one_missing_Å": 2.0, "energy_of_adding_the_first_eV": {"r²SCAN+rVV10": -1.27, "rev-vdW-DF2": -0.99, "optB88-vdW": -1.19, "spread": "0.28 eV (22%)"}, "loss_by_H₂": {"equation": "C₆H₆N* + H₂ → aniline + H*", "note": "In r²SCAN+rVV10 its top is crossed far faster than this, and the rate is set by the escape of what leaves.", "reaction_energy_with_the_by_product_adsorbed_eV": {"r²SCAN+rVV10": -0.02, "rev-vdW-DF2": 0.06, "optB88-vdW": 0.09, "spread": "0.11 eV"}, "reaction_energy_with_the_by_product_in_the_gas_eV": {"r²SCAN+rVV10": 1.66, "rev-vdW-DF2": 1.6, "optB88-vdW": 1.86, "spread": "0.26 eV (16%)"}, "vibrations": "calculated", "log10_rate_per_molecule_per_second": {"r²SCAN+rVV10": [-11.3, -7.4, -4.8], "rev-vdW-DF2": [-10.7, -6.9], "optB88-vdW": [-13.8, -9.4, -6.5]}}, "notes_on_the_results": {"doubts": ["The program warned of the cell with 4 molecules (density in vacuum).", "The program warned of the cell with 5 molecules (density in vacuum).", "The program warned of the cell with 6 molecules (density in vacuum).", "The program warned of the cell with 7 molecules (density in vacuum).", "The program warned of the cell with 8 molecules (density in vacuum).", "The program warned of the cell with 9 molecules (density in vacuum).", "The program warned of the layer with a hole (density in vacuum)."]}}, "SiO₂": {"form": "a layer of C₆H₆N from aniline, held by N–Si bonds, in place of some of the face's OH (aniline + OH* → C₆H₆N* + H₂O)", "molecules_in_the_cell": 5, "molecules_per_nm2": 3.4, "bonds_to_the_face": {"N–Si": {"mean_Å": 1.7}}, "hydrogen_bonds": {"the face's O–H to its N": {"for_each_molecule": 0.2, "mean_Å": 1.78}, "its N–H to the face's O": {"for_each_molecule": 0.2, "mean_Å": 2.17}}, "share_of_the_face_hidden_from_above": 0.81, "widest_opening_from_above_Å": 3.2, "widest_opening_with_one_missing_Å": 4.3, "energy_of_adding_the_first_eV": {"r²SCAN+rVV10": 0.11, "rev-vdW-DF2": 0.12, "optB88-vdW": -0.07, "HSE06-D3(BJ)": -0.05, "ωB97M-V": 0.0, "spread": "0.19 eV (173%)"}, "notes_on_the_results": {"doubts": ["By r²SCAN+rVV10 this form wouldn't be taken up in 100 s at 100 Pa and then stay for a second, between 100 and 300 °C, so the layer may not form.", "At 200 °C, with the inhibitor at 100 Pa and what it gives off at 0.1 Pa, this layer's free energy is about 0.4 eV a cell above that of a layer of 1 molecule, by r²SCAN+rVV10 and a lone molecule's thermal terms. So it would fill only with more of the inhibitor, or less of that gas."]}}}, "precursor_on_a_full_layer": {"TiN(100)": {"cell": "1.78 nm², with 264 atoms in the slab and its layer, 2×2 k-points and a cutoff of 540 eV", "not_searched": ["The clean face's reaction Co(CO)₃(NO) → Co(CO)₂(NO)* + CO* wasn't searched here."], "whole_molecule": {"held_by": "no bond or hydrogen bond, going by distances", "shortest_distances_Å": {"its O to an inhibitor's H": 2.58}, "height_of_its_Co_above_the_undisturbed_layer's_highest_heavy_atom_Å": 3.7, "bader_charge_of_the_bound_molecule_e": -0.02, "binding_energy_eV": {"r²SCAN+rVV10": -0.31, "rev-vdW-DF2": -0.24, "optB88-vdW": -0.39, "spread": "0.15 eV (48%)"}, "vibrations": "estimated", "desorption": {"log10_rate_constant_per_second": {"r²SCAN+rVV10": ["at once", "at once", "at once"], "rev-vdW-DF2": ["at once", "at once", "at once"], "optB88-vdW": ["at once", "at once", "at once"]}}}, "fastest_reaction_by_r²SCAN+rVV10_at_250_C": {"equation": "Co(CO)₃(NO) → O* + C₃CoNO₃*", "sort": "scission of its N–O bond", "lengths_at_its_top_Å": {"N–O, parting": 1.77}, "reaction_energy_eV": {"r²SCAN+rVV10": -0.38, "rev-vdW-DF2": 0.64, "optB88-vdW": 0.01, "spread": "1.02 eV (268%)"}, "vibrations": "from the clean face and estimated", "log10_prefactor_per_second_at_250_C": 10.6}, "other_reactions": [{"equation": "Co(CO)₃(NO) → Co(CO)₃* + NO*", "doubts": ["Its way in between the inhibitors wasn't followed all the way from the gas, and may have a higher point.", "Some of these results are doubtful; see the notes after them."], "r²SCAN+rVV10": {"reaction_energy_eV": 1.48}, "notes_on_the_results": {"doubts": ["At 250 °C its product mostly falls back.", "Its saddle wasn't followed down to the reactants and the products.", "Its saddle comes from an annealed start. The first start gave only a constrained structure, which lay at about its product's level or under it. A lower saddle may exist."]}}, {"equation": "[C₆H₆N]* + Co(CO)₃(NO) → [C₆H₆N]Co(CO)₂(NO)* + CO, where the inhibitor's group is in square brackets", "doubts": ["Its by-product was started where a simple model of dispersion holds it well, so it may bind more strongly elsewhere on the surface."], "r²SCAN+rVV10": {"reaction_energy_with_the_by_product_in_the_gas_eV": 2.13}, "notes_on_the_results": {"doubts": ["It rises to its products, with no saddle."]}}]}, "SiO₂": "It wasn't calculated, since this layer isn't shown to stay at any of these temperatures, by any of the methods."}, "precursor_on_a_layer_with_one_molecule_missing": {"TiN(100)": {"cell": "1.78 nm², with 251 atoms in the slab and its layer, 2×2 k-points and a cutoff of 540 eV", "doubts": ["Some of these results are doubtful; see the notes after them."], "not_searched": ["No further reaction was searched, since in the learned potential the precursor reacts freely with the face itself."], "whole_molecule": {"held_by": "no bond or hydrogen bond, going by distances", "shortest_distances_Å": {"its C to an inhibitor's H": 2.46}, "height_of_its_Co_above_the_undisturbed_layer's_highest_heavy_atom_Å": 0.9, "bader_charge_of_the_bound_molecule_e": -0.03, "binding_energy_eV": {"r²SCAN+rVV10": -0.53, "rev-vdW-DF2": -0.36, "optB88-vdW": -0.6, "spread": "0.24 eV (45%)"}, "vibrations": "estimated", "desorption": {"log10_prefactor_per_second_at_250_C": 16.8, "log10_rate_constant_per_second": {"r²SCAN+rVV10": [11.7, 12.7, "at once"], "rev-vdW-DF2": ["at once", "at once", "at once"], "optB88-vdW": [11.0, 12.1, 12.8]}}}, "notes_on_the_results": {"doubts": ["The whole precursor also has a lower state between the inhibitors. In r²SCAN+rVV10 it lies at -1.49 eV from the gas, and a held structure on that way in at -0.29. The rates don't wait in it, and so may be too high where it's cool."]}}, "SiO₂": "It wasn't calculated, since this layer isn't shown to stay at any of these temperatures, by any of the methods."}, "comparison": {"about": "These are calculated steps on ideal slabs, and no forecast of whether or where a film grows, even where the methods agree. A rule that we built on such steps called 22 of 50 published cases of selective deposition rightly (44%), where always saying “no selectivity” gets 25. What follows comes from the same states as the rates above. The precursor's uptake is how often an empty site gains it for at least a second. Where the bound molecule stays that long, every collision is assumed to count, less any that a calculated saddle before that state turns back. Otherwise it's the collisions times the chance of its likeliest reaction that leaves its central atom there. It has a range where a product can fall back or carry that atom off, or where the whole molecule, if it ignored its neighbours, would fill most sites but leaves within a second, as the further step that uses that state up takes a second or no time. Where r²SCAN+rVV10 has a by-product leave within that second, its calculated exit is the further step, and gives no range. By our own criterion the inhibitor stays where a lone molecule takes the layer's form within 100 s at 100 Pa, and then can't return to the gas within a second. A form that loses an H to a metal, or an acidic one to a bare metallic nitride's N or a metal's adsorbed O (whose hop to the metal is assumed), stays instead unless it's over 0.2 eV uphill in free energy, with that H adsorbed or gone as H₂ at 0.1 Pa, and always where we lack the H's energy. The layer is then taken to be complete, unless heat removes one of its molecules, or takes one over the top of a scission on a metal (other than a β hydrogen's), within a second, which may only thin it, and the precursor then has no rate. Nor has it where a form that wouldn't last crosses such a top, or loses one of two fragments other than H, sooner than it returns to the gas. Otherwise, where no form stays the surface is taken to be clean, though a few molecules may still break there, and where only another form does, whose layer wasn't calculated, the precursor has no rate. A layer is full by our own cut-off on what a further molecule gains, and a missing molecule's site is as it was before the inhibitor came. Further bonds, cross-links and reactions of a molecule's leftover ligands are left out, and only a few sorts of loss were searched. A form that has given off a by-product is assumed not to return, though on a hydroxylated oxide it might, by taking a neighbouring OH's proton.", "the_inhibitor's_fate": {"TiN(100)": {"note": "These leave out its decomposition, which has no calculated rate.", "r²SCAN+rVV10": ["stays unless it decomposes", "stays unless it decomposes", "stays unless it decomposes"], "rev-vdW-DF2": ["stays unless it decomposes", "stays unless it decomposes", "stays unless it decomposes"], "optB88-vdW": ["stays unless it decomposes", "stays unless it decomposes", "stays unless it decomposes"]}, "SiO₂": {"r²SCAN+rVV10": ["reacts too slowly to stay", "reacts too slowly to stay", "reacts too slowly to stay"], "rev-vdW-DF2": ["reacts too slowly to stay", "reacts too slowly to stay", "reacts too slowly to stay"], "optB88-vdW": ["reacts too slowly to stay", "reacts too slowly to stay", "reacts too slowly to stay"], "HSE06-D3(BJ)": ["reacts too slowly to stay", "reacts too slowly to stay", "reacts too slowly to stay"], "ωB97M-V": ["reacts too slowly to stay", "reacts too slowly to stay", "reacts too slowly to stay"]}}, "log10_of_the_precursor's_uptake_on_TiN(100)_over_that_on_SiO₂": {"without the inhibitor": {"r²SCAN+rVV10": [14.7, 12.6, 11.0], "rev-vdW-DF2": [15.1, 12.9, 11.3], "optB88-vdW": [10.9, 9.5, 8.5], "spread": [4.2, 3.4, 2.8]}}, "at_250_C": {"the inhibitor": "By r²SCAN+rVV10, on TiN(100) the inhibitor stays unless it decomposes, and on SiO₂ it reacts too slowly to stay. On TiN(100) the layer's form lasts only if the H that it loses is carried off. On TiN(100) no rate is given for the layer's loss by heat. On SiO₂ the inhibitor would react in about 10^4.9 s, so a longer dose or a slightly lower barrier would leave some of it. On SiO₂ the inhibitor's own barrier is rough, as its top is no saddle.", "without the inhibitor": "By r²SCAN+rVV10, on TiN(100) the precursor binds by 2.7 eV and stays, and is assumed to be taken up at every collision, which is an upper limit, as any barrier on its way in is left out. On TiN(100) its bound state already has a bond far longer than in the gas, and so is partly reacted. On SiO₂ the precursor is taken up by reacting (Co(CO)₃(NO) → Co(CO)₂(NO)* + CO), at about 10^-8 s⁻¹. Its calculated uptake is at least tenfold faster on TiN(100) by all 3 methods."}}, "run_times": {"about": "Measured hours of all the calculations that this pair draws on, most of which other records share. A card is a GPU.", "programs": ["dft", "dft", "PET-MAD-S 1.6.0", "dft-python", "simple-dftd3 1.7"], "r²SCAN+rVV10": {"core_hours": 2524.33}, "rev-vdW-DF2": {"core_hours": 206.88}, "optB88-vdW": {"core_hours": 232.3}, "HSE06-D3(BJ)": {"core_hours": 20.59, "card_hours": 0.09}, "ωB97M-V": {"core_hours": 117.88, "card_hours": 0.16}, "searches, and other runs": {"core_hours": 722.67, "card_hours": 0.25}}}